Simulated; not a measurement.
{"formula": "Mg5IrPd4", "space_group": "P4/mmm", "property": "electric field gradients and quadrupole couplings", "method": {"name": "r²SCAN", "program": "our DFT code", "known_error": "These runs use's own PAW data, which differ from the ground state's."}, "notes": ["The gradients are for atoms at rest. Vzz is the tensor's principal value of largest size. A coupling is the size of eQVzz/h, for the isotope's tabulated quadrupole moment Q (Stone, IAEA, INDC(NDS)-0833, 2021). A site's number counts its element's sites in the structure's order.", "Spin–orbit coupling is left out, which can move the gradients at and beside Ir. In our tests it moved some heavy elements' by next to nothing, and Bi's in Bi₂Se₃ by over half."], "caution": "Some of these results are doubtful; see the notes after them.", "values": {"sites": {"Mg1": {"Vzz_1e21_V_per_m2": 0.32, "asymmetry": 0.0, "isotope": "25Mg", "quadrupole_coupling_size_MHz": 1.56, "highest_NQR_line_MHz": 0.467}, "Mg2": {"Vzz_1e21_V_per_m2": 0.32, "asymmetry": 0.0, "isotope": "25Mg", "quadrupole_coupling_size_MHz": 1.56, "highest_NQR_line_MHz": 0.468}, "Mg3": {"Vzz_1e21_V_per_m2": 0.32, "asymmetry": 0.0, "isotope": "25Mg", "quadrupole_coupling_size_MHz": 1.55, "highest_NQR_line_MHz": 0.464}, "Ir": {"Vzz_1e21_V_per_m2": 7.32, "asymmetry": 0.0, "Vzz_axis": "along c", "isotope": "191Ir", "quadrupole_coupling_size_MHz": 145, "highest_NQR_line_MHz": 72.3}, "Pd1": {"Vzz_1e21_V_per_m2": -1.62, "asymmetry": 0.0, "isotope": "105Pd", "quadrupole_coupling_size_MHz": 25.9, "highest_NQR_line_MHz": 7.78}, "Pd2": {"Vzz_1e21_V_per_m2": -2.88, "asymmetry": 0.0, "isotope": "105Pd", "quadrupole_coupling_size_MHz": 46.0, "highest_NQR_line_MHz": 13.8}}}, "structure": {"cell": {"a": 3.172, "c": 15.359}, "sites": [["Mg", "1a", 0, 0, 0], ["Mg", "2g", 0, 0, 0.2018], ["Mg", "2g", 0, 0, 0.405], ["Ir", "1d", 0.5, 0.5, 0.5], ["Pd", "2h", 0.5, 0.5, 0.1005], ["Pd", "2h", 0.5, 0.5, 0.3008]], "relaxed_in": "r²SCAN", "starting_structure": "a calculated one from the Alexandria database"}, "ground_state": {"method": "r²SCAN", "program": "our DFT code", "energy_above_hull_meV_per_atom": 8, "magnetic_order": "none"}, "notes_on_the_results": {"notes": ["By Löwdin's projections in our DFT code, Ir's d orbitals hold 8.66 electrons, and dxy + dx²−y² − (dxz + dyz)/2 − dz² is −0.06, with z along the axis of Vzz. These counts move charge from anions to cations, so they compare only between sites with like neighbours, and to about 0.03 electron. A positive imbalance makes Vzz more positive, but uneven p orbitals, which aren't counted, often outweigh it.", "The gradient at Pd1 and Pd2 is what is left of large parts that cancel. In our repeats of gradients over 0.3 × 10²¹ V/m² that passed our other checks, our DFT code's and VASP's sizes differed by over a quarter at 3 of 36 sites of Pd.", "The gradient at Ir is less sure than the known error says.", "At Mg1, Mg2, Mg3, Pd1 and Pd2, a coarser mesh of k-points may change the gradient by up to a quarter, or by 0.04 × 10²¹ V/m² where it is small."]}, "run_times": {"this_property": ["Our DFT code, r²SCAN single point with electric field gradients (10 atoms, 2,592 k-points): 39 s on 4 vCPUs (Intel Xeon).", "Our DFT code, r²SCAN single point with electric field gradients on a coarser k-mesh as a check (10 atoms, 1,176 k-points): 62 s on 4 vCPUs (Intel Xeon).", "Our DFT code, r²SCAN single point (10 atoms, 576 k-points): 21 s on 4 vCPUs (AMD EPYC).", "Together these used 8.1 vCPU-minutes."]}}